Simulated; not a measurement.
{"title": "Selective deposition: binding and first reactions of MoOF₄ [tetrafluorooxomolybdenum] on bare C54-TiSi₂(001)", "notation": "A star marks what is bound to the surface.", "series": [{"series": "Selective deposition: MoOF₄ [tetrafluorooxomolybdenum] on each surface", "what_changes": "the surface"}, {"series": "Selective deposition: each precursor on bare C54-TiSi₂(001)", "what_changes": "the precursor"}], "method": {"slab": "The slab was cut from the bulk crystal, with 4 atomic layers. The lowest 2 are held at the bulk's places. For this record DFT relaxed all but the 48 held atoms of the slab's 96 (Ti₃₂Si₆₄), in a periodic cell of 12.55 by 12.62 Å at 98° (1.57 nm²) that is 25 Å high.", "dft": "Plane-wave PAW DFT, with a cutoff of 570 eV (around which the plane waves fade out), a 3×3 mesh of k-points centred on Γ, Gaussian smearing of 0.2 eV and a dipole correction. Each gas is one molecule in a box, at the same cutoff. Structures were converged on r²SCAN+rVV10's own forces, to 0.03 eV/Å unless a doubt says otherwise, by our optimiser, in which a learned potential only chooses the next point. Each energy is then a single point with a search for lower electronic states, magnetic ones included. The values in optB88-vdW, rev-vdW-DF2 and RPBE are such single points on r²SCAN+rVV10's structures, and not those methods' own minima or saddles. RPBE has no dispersion term, so can put a state that dispersion binds, as it does a large adsorbed molecule, far too high.", "search_for_poses": "Poses of the whole molecule were proposed by the learned potential PET-MAD-S 1.6.0 and another learned potential, from 208 starts and by brief heating. DFT relaxed 10 of the lowest. The bound state is the lowest that stayed whole, of those and of the reactions' own starts, and a lower one may exist.", "search_for_reactions": "The sorts of reaction were chosen by rule, from the molecule's groups and the face's sites. Each was searched with the potential PET-MAD (PET-MAD-S 1.6, learned from r²SCAN without spin), with D3(BJ) added, from many docked starts at a few sites of each kind and from the lowest poses, by climbing from half-made bonds and by driving them. DFT followed the likeliest paths of the likeliest sorts, going by their tops and by how firmly their products are held. A product is its own path's, and a lower one may lie at another site. A saddle has a negative curvature in DFT, and was followed down on both sides. No barrier was searched for between the gas, the bound state and a path's own start. A lower path, or another reaction altogether, may exist.", "warnings": "The optimiser's points go through the program's interface for dynamics, which can warn of a trajectory's energy whenever the search jumps to an unrelated structure. A real change of electronic state at a given structure shows against its single point, and is then listed as a doubt.", "states": "All of these are r²SCAN+rVV10's, unless a key names another method. An atom's number is its place in the cell, and a bonded neighbour is any atom within about 1.3 times the sum of the covalent radii, which at a saddle can be a mere contact. Energies count from the surface before the step, with any arriving gas far away. An imaginary wavenumber is from DFT's curvature along a direction that the optimiser's model gave, so its size is a lower limit. Atoms' moments are Hirshfeld's. Where a molecule has no bound empty level, its LUMO is a state of its box. A d band's centre is taken from 10 eV below the Fermi level to 5 eV above. The dipole is the whole cell's, and is positive where its positive end is on top. Positions are those of the molecule and the atoms that hold it, with the vacuum along +z."}, "known_errors": ["This method's transition states missed our check against measurements: r²SCAN+rVV10 put 18 of 19, mostly of small molecules on silicon and metals, lower against the gas than experiments do, and was off by 0.38 eV on average (76% of their mean size, or 3.7 decades in a rate at 250 °C), and rev-vdW-DF2 by 0.30 eV (59%). A second check judged r²SCAN+rVV10's mean errors by pass marks that we fixed beforehand. Its measurements are mostly of small molecules, and its desorptions mostly of weakly bound ones, near 200 K. The 55 free-energy barriers to desorption from metals were 22% off, mostly too high, which passes, but is no better than guessing one value for all (rev-vdW-DF2 was 30% off, mostly too low, and misses). Without Au and Ag r²SCAN+rVV10's error is 32%, which would miss. The 31 on bare oxides and graphite were 18% off, which passes (rev-vdW-DF2 was 29% off, and misses). The 20 prefactors of desorption were 1.5 decades off, mostly too high, which only just passes, but is no better than guessing one value for all. The 16 free-energy barriers to a first reaction on metals were 26% off, mostly too low, which misses (rev-vdW-DF2 was 26% off, mostly too low, and misses). The 14 free-energy barriers to a layer's decomposition on metals were 51% off, mostly too high, which misses, and is no better than guessing one value for all (rev-vdW-DF2 was 50% off, and misses). The worst was four times too high, in a perfect layer that left its fragments no free site, and 3 more layers gave no value. The 10 chances that a precursor reacts at a collision were 4.2 decades off, too high in 8, which misses, and is no better than guessing one value for all (rev-vdW-DF2 was 4.0 decades off, too high in 8, and misses). About half of those references are our estimates from the dose that saturates a face, whereas the calculation is for its best site. The 12 chances that H₂ or CH₄ reacts at a collision with a metal were 1.6 decades off, too high in 12, which passes (rev-vdW-DF2 was 1.0 decades off, too high in 10, and passes). The 43 full layers' densities were 27% off, which misses. On metals the outcome was right for 42 of 43 molecules that react on heating, and 18 of 27 that leave whole, which misses. Another 5 of its slowest cases hadn't ended. No rate was checked for a precursor of Mo, Ru or Hf, on a native oxide, or for any precursor on a layer.", "In r²SCAN+rVV10, 39 bound states moved by 0.02 eV on average (1% of the binding), and by 0.2 eV at most. The tops of 34 fastest reactions moved by 0.11 eV (11% of the barrier): four were lower by 0.1 to 0.5 eV, and three were higher, the worst by 0.8 and 1.2 eV. Once a slower reaction's top fell by 0.5 eV, which made it the fastest. Both searches share their potentials and their rules for sites, so they can miss the same path.", "Outside the rates, energies are electronic ones, extrapolated to no smearing, with no zero-point, thermal or entropy terms and no spin–orbit coupling. They hold for this slab and coverage, and the slab's size wasn't varied for this case.", "The face is one ideal slab, without steps, defects or impurities other than any that its description names, and it carries one such molecule in each cell.", "These are calculated steps on ideal slabs, and no forecast of whether or where a film grows, even where the methods agree. A rule that we built on such steps called 22 of 50 published cases of selective deposition rightly (44%), where always saying “no selectivity” gets 25.", "The TiSi₂(001) slab isn't in its lowest form. The values here count from the slab as it was prepared, unless they say otherwise. We didn't test whether a state has taken a lower form."], "binding": {"value": {"quantity": "adsorption energy, which is negative where it binds. With its sign turned it's the barrier to desorption, if none lies in the way of adsorption", "eV": {"r²SCAN+rVV10": -2.93, "optB88-vdW": -2.67, "rev-vdW-DF2": -2.47, "RPBE": -1.57}, "agreement": "The slab's 3 methods with dispersion agree on the sign, and span 0.46 eV, or 16% of r²SCAN+rVV10's value. RPBE, without dispersion, has the same sign as r²SCAN+rVV10."}, "relaxed_poses_above_the_lowest_in_r²SCAN+rVV10_eV": "0.00 (it reacted), 0.06 (it reacted), 0.07 (it reacted), 0.07 (it reacted), 0.22 (it reacted), 0.40 (it reacted), 0.70 (it reacted), 1.16 (it reacted), 1.16 (it reacted), 3.11. These are the relaxations' own energies, before any search for a lower magnetic state.", "held_by": "2 bonds between its F and the face's Ti", "shortest_distances_Å": {"its F to the face's Ti": 2.09}, "its_most_stretched_bond": "Mo–F, by 9%", "states": {"the surface alone": {"bonded_neighbours_Å": {"Ti75": "8 Si at 2.51 to 2.86", "Ti77": "8 Si at 2.51 to 2.86"}, "bader_charges_e": {"Ti75": 1.23, "Ti77": 1.23}, "work_function_eV": 3.84, "d_band_centres_from_the_fermi_level_eV": {"Ti75": 0.67, "Ti77": 0.67}, "dipole_e_Å": 0.05}, "the free molecule": {"bonded_neighbours_Å": {"Mo97": "O98 1.65, F101 1.84, F99 1.84, F100 1.84, F102 1.84", "F99": "Mo97 1.84", "F101": "Mo97 1.84"}, "bader_charges_e": {"Mo97": 3.0, "F99": -0.58, "F101": -0.58}, "homo_lumo_gap_eV": {"r²SCAN+rVV10": 4.72}}, "the bound molecule": {"bonded_neighbours_Å": {"Ti75": "F99 2.09, 8 Si at 2.60 to 2.90", "Ti77": "F101 2.09, 8 Si at 2.60 to 2.90", "Mo97": "O98 1.65, F102 1.91, F100 1.91, F99 2.00, F101 2.00", "F99": "Mo97 2.00, Ti75 2.09", "F101": "Mo97 2.00, Ti77 2.09"}, "bader_charges_e": {"Ti75": 1.38, "Ti77": 1.38, "Mo97": 2.62, "F99": -0.73, "F101": -0.73, "sum over the atoms from the gas": -0.95}, "moments_muB": {"cell": 0.94, "Ti75": -0.01, "Ti77": -0.01, "Mo97": 0.84, "F99": 0.03, "F101": 0.03}, "work_function_eV": 4.25, "dipole_e_Å": -0.33}}, "vibrations": {"method": "r²SCAN+rVV10, harmonic, with imaginary wavenumbers written as negative", "moving_atoms": "F4MoO", "zero_point_energy_less_the_reactants_eV": -0.01, "wavenumbers_per_cm": [1064, 603, 583, 484, 458, 293, 289, 275, 238, 223, 221, 183, 130, 91, 86, 85, 62, 38]}, "positions_Å": "Ti75 9.33 5.48 12.56; Ti77 5.03 3.89 12.56; Mo97 7.18 4.68 15.41; O98 7.18 4.68 17.06; F99 8.89 5.33 14.60; F100 7.84 2.93 15.01; F101 5.47 4.04 14.60; F102 6.53 6.44 15.01"}, "reactions": [{"sort": "scission of its Mo–F bond", "equation": "MoOF₄ → MoOF₃* + F*", "reacting_bonds": {"where_the_path's_search_began": "with only the ligand brought to a Ti atom bonded to eight Si and two Ti", "bonds_to_break": ["Mo97–F102"], "pairs_that_the_search_drew_together": ["F102–Ti80"]}, "outcome": "No barrier was found along this path. DFT followed it downhill to the reacted state. It starts 0.58 eV below the reactants apart, with the gas's nearest atom 3.8 Å from one of the surface's.", "values": [{"quantity": "reaction energy with all the products on the surface, from the reactants apart", "eV": {"r²SCAN+rVV10": -5.68, "optB88-vdW": -5.36, "rev-vdW-DF2": -5.27, "RPBE": -4.0}, "agreement": "The slab's 3 methods with dispersion agree on the sign, and span 0.41 eV, or 7% of r²SCAN+rVV10's value. RPBE, without dispersion, has the same sign as r²SCAN+rVV10."}], "notes": ["In optB88-vdW the atoms' moments differ much from r²SCAN+rVV10's in the path's end.", "In rev-vdW-DF2 the atoms' moments differ much from r²SCAN+rVV10's in the path's end.", "In RPBE the atoms' moments differ much from r²SCAN+rVV10's in the path's end."], "states": [{"state": "the path's start", "is": "no minimum, but the point from which DFT's free relaxation began, as the potential's search placed it", "energy_eV": -0.58, "lengths_Å": {"Mo97–F102": 1.91, "F102–Ti80": 4.16}}, {"state": "the path's end", "is": "a minimum", "energy_eV": -5.68, "lengths_Å": {"Mo97–F102": 4.53, "F102–Ti80": 1.79}, "bonded_neighbours_Å": {"Ti80": "F102 1.79, 8 Si at 2.65 to 2.87", "Mo97": "O98 1.86, F101 1.89, F100 1.92, F99 2.23, Si81 2.50, Si90 2.50", "F102": "Ti80 1.79"}, "bader_charges_e": {"Ti80": 1.52, "Mo97": 1.67, "F102": -0.67, "sum over the atoms from the gas": -2.08}, "moments_muB": {"cell": -1.16, "Ti80": -0.02, "Mo97": 0.0, "F102": 0.0}, "work_function_eV": 4.67, "dipole_e_Å": -0.7, "other_bonds_since_the_reactants": "Ti73–O98, Ti74–F99, Si81–Mo97 and Si90–Mo97 formed, and Si81–Si93, Si82–Si94 and Si84–Si96 parted"}], "positions_Å": {"the path's end": "Ti73 11.28 14.78 12.64; Ti74 14.75 11.75 12.56; Ti80 10.28 10.10 12.60; Si81 14.08 14.27 12.30; Si90 12.00 12.25 12.35; Mo97 12.94 13.42 14.35; O98 11.57 14.68 14.48; F99 14.64 11.98 14.47; F100 14.33 14.62 14.92; F101 12.07 11.92 15.10; F102 10.05 9.93 14.36"}}, {"sort": "scission of its Mo–O bond", "equation": "MoOF₄ → MoF₄* + O*, with further changes of bonds", "reacting_bonds": {"where_the_path's_search_began": "with the molecule's Mo brought to a Si atom bonded to two Si and four Ti, and its O to a Ti atom bonded to eight Si and two Ti", "bonds_to_break": ["Mo97–O98"], "pairs_that_the_search_drew_together": ["Mo97–Si86", "O98–Ti80"]}, "outcome": "One saddle was found on the path.", "values": [{"quantity": "energy of the highest saddle, from the reactants apart", "eV": {"r²SCAN+rVV10": -4.46, "optB88-vdW": -4.1, "rev-vdW-DF2": -3.97, "RPBE": -2.53}, "agreement": "The slab's 3 methods with dispersion agree on the sign, and span 0.49 eV, or 11% of r²SCAN+rVV10's value. RPBE, without dispersion, has the same sign as r²SCAN+rVV10."}, {"quantity": "largest rise to a saddle on the path itself", "definition": "The energy of the saddle less that of the path's start. It isn't that of the equation as written, since other bonds have changed too (in the path's start, Ti73–F100 and Si90–Mo97 formed, and Si84–Si96 and Mo97–F100 parted).", "eV": {"r²SCAN+rVV10": 0.11, "optB88-vdW": 0.1, "rev-vdW-DF2": 0.12, "RPBE": 0.12}, "agreement": "The slab's 3 methods with dispersion span 0.02 eV, or 18% of r²SCAN+rVV10's value."}, {"quantity": "reaction energy with all the products on the surface, from the reactants apart", "eV": {"r²SCAN+rVV10": -4.9, "optB88-vdW": -4.57, "rev-vdW-DF2": -4.33, "RPBE": -2.8}, "agreement": "The slab's 3 methods with dispersion agree on the sign, and span 0.57 eV, or 12% of r²SCAN+rVV10's value. RPBE, without dispersion, has the same sign as r²SCAN+rVV10."}], "notes": ["In the potential, 1 of the 4 paths that were found reached the product with no saddle.", "In optB88-vdW the atoms' moments differ much from r²SCAN+rVV10's in the path's start and the saddle.", "In rev-vdW-DF2 the atoms' moments differ much from r²SCAN+rVV10's in the path's start and the saddle.", "In RPBE the atoms' moments differ much from r²SCAN+rVV10's in the path's start and the saddle."], "states": [{"state": "the saddle", "is": "a saddle", "energy_eV": -4.46, "lengths_Å": {"Mo97–O98": 2.69, "Mo97–Si86": 2.53, "O98–Ti80": 2.01}, "imaginary_wavenumber_per_cm": 95, "bonded_neighbours_Å": {"Ti80": "O98 2.01, F102 2.06, Si86 2.64, Si64 2.66, Si71 2.68, Si84 2.80, Si90 2.85, Si96 2.99, Si95 3.05", "Si86": "Si64 2.43, Si96 2.64, Si90 2.83, Ti54 2.51, Ti80 2.64, Ti78 2.75, Ti73 2.80, Mo97 2.53", "Mo97": "F99 1.90, F101 1.92, F102 2.01, F100 2.18, Si90 2.50, Si86 2.53", "O98": "Si88 1.65, Ti80 2.01"}, "bader_charges_e": {"Ti80": 1.56, "Si86": -0.46, "Mo97": 1.6, "O98": -1.46, "sum over the atoms from the gas": -2.58}, "moments_muB": {"cell": 1.19, "Ti80": 0.02, "Si86": 0.0, "Mo97": 0.0, "O98": 0.0}, "work_function_eV": 4.47, "dipole_e_Å": -0.53, "other_bonds_since_the_reactants": "Ti73–F100, Ti80–F102, Si88–O98 and Si90–Mo97 formed, and Si82–Si94 and Si84–Si96 parted"}, {"state": "the path's end", "is": "a minimum", "energy_eV": -4.9, "lengths_Å": {"Mo97–O98": 3.47, "Mo97–Si86": 2.47, "O98–Ti80": 1.9}, "bonded_neighbours_Å": {"Ti80": "O98 1.90, F102 2.00, Si84 2.62, Si86 2.68, Si64 2.70, Si90 2.71, Si71 2.82, Si96 3.10", "Si86": "Si64 2.42, Si96 2.70, Si89 2.87, Si90 2.88, Mo97 2.47, Ti54 2.48, Ti80 2.68, Ti78 2.70, Ti73 2.78", "Mo97": "F99 1.91, F101 1.94, F102 2.03, F100 2.04, Si86 2.47, Si90 2.52", "O98": "Si88 1.63, Ti80 1.90"}, "bader_charges_e": {"Ti80": 1.65, "Si86": -0.44, "Mo97": 1.51, "O98": -1.44, "sum over the atoms from the gas": -2.71}, "moments_muB": {"cell": 0.13, "Ti80": -0.04, "Si86": -0.01, "Mo97": 0.46, "O98": 0.0}, "work_function_eV": 4.51, "dipole_e_Å": -0.56, "other_bonds_since_the_reactants": "Ti51–Si84, Si71–Si84, Ti73–F100, Ti80–F102, Si88–O98 and Si90–Mo97 formed, and Si71–Si95, Ti76–Si84, Ti80–Si95, Si84–Si91, Si84–Si96 and Si88–Si95 parted"}]}], "rates": {"about": "Rates are by transition-state theory, from each named method's energies on r²SCAN+rVV10's structures, with a value for each temperature. The spread is the range of the methods' logarithms. rev-vdW-DF2 and optB88-vdW are close kin, so their agreement shows little. Gases are ideal, with their translation, rigid rotation, symmetry number and spin. Calculated vibrations are r²SCAN+rVV10's harmonic ones, of the whole molecule and of the surface's light atoms that it engages. A small imaginary one counts as real, and any under 50 cm⁻¹ is raised to that. Estimated vibrations come from a rule of ours, which turns a gas's rigid motions into soft vibrations and is fitted to calculated ones, so their prefactors are only typical ones. On 919 calculated states, most of them outside that fit, it misses the free energy's thermal part by 12% on average (about 13-fold in a rate at 280 °C), and by far more with bulky ligands, so it's shifted to match a like calculated state where there is one. Every site is taken to cover 0.2 nm², to match the calculated one, to ignore its neighbours and to trap each molecule that strikes it while it's empty. Desorption follows from that by detailed balance. “At once” marks a constant over kT/h, about 10¹³ s⁻¹, where this theory fails and no spread is given. A reaction's rate is how fast an unreacted site is converted for good, if that were its only reaction. A product can fall back until its by-product leaves, or until a further step uses it up, which is assumed to take a second. Only the time that a site spends unreacted is counted, so a rate can exceed that step's. A reaction with no barrier, whose product lies below the bound molecule, is taken straight from the gas, with no wait as that molecule, so its rate is an upper limit. The rate includes the wait for a molecule, so it can't exceed the collisions, and methods that all reach that limit may still differ on the barrier. Tunnelling, other conformers and a weakly bound molecule's free gliding are left out, so the spread isn't the whole error. These are single steps on an ideal face, and not rates of growth.", "celsius": [150, 250, 350, 450], "gas_pressure_Pa": 10, "log10_collisions_with_a_site_per_second": [4.3, 4.2, 4.2, 4.2], "the_whole_molecule": {"vibrations": "calculated", "entropy_of_adsorption_J_per_mol_K_at_250_C_and_1_bar": -165, "desorption": {"log10_prefactor_per_second_at_250_C": 16.6, "arrhenius_activation_energy_eV_at_250_C": {"r²SCAN+rVV10": 2.84, "rev-vdW-DF2": 2.37, "optB88-vdW": 2.58}, "log10_rate_constant_per_second": {"r²SCAN+rVV10": [-17.2, -10.7, -6.3, -3.2], "rev-vdW-DF2": [-11.7, -6.2, -2.6, 0.0], "optB88-vdW": [-14.1, -8.2, -4.2, -1.4], "spread": [5.5, 4.5, 3.7, 3.2]}}, "log10_share_of_sites_taken_if_it_did_not_react": {"r²SCAN+rVV10": [0.0, 0.0, 0.0, 0.0], "rev-vdW-DF2": [0.0, 0.0, 0.0, 0.0], "optB88-vdW": [0.0, 0.0, 0.0, 0.0], "spread": [0.0, 0.0, 0.0, 0.0]}}, "reactions": [{"equation": "MoOF₄ → MoOF₃* + F*", "note": "No barrier was found on the path to its product, so its rate is an upper limit.", "vibrations": "calculated", "log10_chance_that_a_colliding_molecule_reacts_before_it_leaves": {"r²SCAN+rVV10": [0.0, 0.0, 0.0, 0.0], "rev-vdW-DF2": [0.0, 0.0, 0.0, 0.0], "optB88-vdW": [0.0, 0.0, 0.0, 0.0], "spread": [0.0, 0.0, 0.0, 0.0]}}, {"equation": "MoOF₄ → MoF₄* + O*, with further changes of bonds", "vibrations": "calculated and estimated", "over_its_transition_state_from_the_bound_molecule": {"log10_rate_constant_per_second": {"r²SCAN+rVV10": ["at once", "at once", "at once", "at once"], "rev-vdW-DF2": ["at once", "at once", "at once", "at once"], "optB88-vdW": ["at once", "at once", "at once", "at once"]}}}]}, "run_times": ["placing of the adsorbate's starts, by geometry alone: 3 s on 4 vCPUs (Intel Xeon).", "relaxations with a learned potential, and not DFT, 2 runs (102 atoms): 2 to 27 s each on one shared H100.", "anneals by molecular dynamics, and relaxations with a learned potential, and not DFT, 3 runs (102 atoms): 34 to 59 s each on one shared H100.", "search for poses with the learned potential PET-MAD-S 1.6.0 and D3 (102 atoms): 871 s on 16 vCPUs (AMD EPYC).", "r²SCAN+rVV10 relaxation, with the learned potential PET-MAD choosing the steps, 11 runs (96 to 102 atoms): 142 to 4,314 s each on 16 vCPUs (AMD EPYC, Intel Xeon).", "r²SCAN+rVV10 single point, with a search for lower electronic states, 7 runs (96 to 102 atoms): 892 to 5,166 s each on 16 vCPUs (AMD EPYC, Intel Xeon).", "r²SCAN+rVV10 relaxation of a molecule in the DFT code, with the learned potential PET-MAD choosing the steps (6 atoms): 30 s on 8 vCPUs (AMD EPYC).", "r²SCAN+rVV10 single point of a molecule in the DFT code, with a search for lower electronic states (6 atoms): 47 s on 8 vCPUs (AMD EPYC).", "r²SCAN+rVV10 relaxation, with the learned potential PET-MAD choosing the steps (102 atoms): 3,112 s on 32 vCPUs (Intel Xeon).", "r²SCAN+rVV10 single point, with a search for lower electronic states, 3 runs (102 atoms): 385 to 1,891 s each on 32 vCPUs (AMD EPYC, Intel Xeon).", "search for the step's paths with the learned potential PET-MAD and D3(BJ), 2 runs (102 atoms): 2,369 to 4,901 s each on 32 vCPUs (AMD EPYC).", "r²SCAN+rVV10 search for saddles and their ends in the DFT code, with the learned potential PET-MAD choosing the steps, 3 runs (102 atoms): 894 to 29,528 s each on 32 vCPUs (AMD EPYC, Intel Xeon).", "rev-vdW-DF2 single point of a molecule in the DFT code, with a search for lower electronic states (6 atoms): 29 s on 8 vCPUs (AMD EPYC).", "optB88-vdW single point of a molecule in the DFT code, with a search for lower electronic states (6 atoms): 25 s on 8 vCPUs (AMD EPYC).", "RPBE single point of a molecule in the DFT code, with a search for lower electronic states (6 atoms): 22 s on 8 vCPUs (Intel Xeon).", "rev-vdW-DF2 single point, with a search for lower electronic states (96 atoms): 853 s on 16 vCPUs (Intel Xeon).", "optB88-vdW single point, with a search for lower electronic states (96 atoms): 857 s on 16 vCPUs (Intel Xeon).", "RPBE single point, with a search for lower electronic states (96 atoms): 312 s on 16 vCPUs (AMD EPYC).", "rev-vdW-DF2 single point, with a search for lower electronic states, 2 runs (102 atoms): 720 to 802 s each on 32 vCPUs (Intel Xeon).", "optB88-vdW single point, with a search for lower electronic states, 2 runs (102 atoms): 361 to 485 s each on 32 vCPUs (Intel Xeon).", "RPBE single point, with a search for lower electronic states, 2 runs (102 atoms): 201 to 251 s each on 32 vCPUs (AMD EPYC).", "rev-vdW-DF2 single points on 3 structures in the DFT code, with a search for lower electronic states (102 atoms): 1,396 s on 32 vCPUs (Intel Xeon).", "optB88-vdW single points on 3 structures in the DFT code, with a search for lower electronic states (102 atoms): 2,264 s on 32 vCPUs (Intel Xeon).", "RPBE single points on 3 structures in the DFT code, with a search for lower electronic states (102 atoms): 1,231 s on 32 vCPUs (Intel Xeon).", "r²SCAN+rVV10 force constants by finite differences in the DFT code, 4 runs (102 atoms): 1,310 to 8,625 s each on 32 vCPUs (AMD EPYC, Intel Xeon).", "r²SCAN+rVV10 force constants by finite differences in the DFT code (6 atoms): 301 s on 8 vCPUs (Intel Xeon).", "r²SCAN+rVV10 force constants by finite differences in the DFT code (96 atoms): 886 s on 16 vCPUs (Intel Xeon)."]}